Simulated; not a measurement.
{"material": "amorphous SiO₂/largely crystalline HfO₂ with an oxide layer of 75% Al and 25% Sn", "family": "dipole layers between amorphous silica and largely crystalline hafnia", "design": {"dopant": "Sn", "codopant": "Al", "share": 75}, "added_cations_1e14_per_cm2": {"Al": 5.44, "Sn": 1.81}, "method": "Learned potentials made this structure. NEP89 quenched the two films, and PET-MAD relaxed them, and then, with every mass set to 25 u, melted the middle of the stack at 5000 K, held it at 3200 K for 4.5 ps, cooled it to 1400 K in 9 ps and then to 100 K, and relaxed it. r²SCAN at 500 eV (PAW, Γ point, dipole correction) then relaxed it for up to 12 steps, towards 0.12 eV/Å. Atoms tagged 0 stayed where the potentials put them, and those tagged 2 moved as one body. The undoped stacks' and crystalline oxides' values were calculated beforehand in the DFT code, with the same PAW files. A threshold shift is the vacuum step of a blank, which is the same stack with a layer of HfO₂, less this stack's.", "check_against_measurements": "This method missed its check: for six elements, differences between mean shifts were 0.32 V off, where 0.25 was allowed and predicting no change gives 0.44. That supports a large change's direction, and not its size. The other quantities are unchecked. Measured with Al alone, in other stacks: +40 mV for each 10¹⁴/cm² (Suarez-Segovia et al., IEEE Electron Device Letters), and +0.12 V for 0.56 nm of its oxide (Zheng et al., IEEE Transactions on Electron Devices, 2022). No measured shift was compared for Sn.", "limits": "There is no silicon channel, gate metal or fixed charge, and the layer was put at the interface by hand. The potentials have no explicit long-range electrostatics. PET-MAD's energies favour large dipoles more than r²SCAN's do, so it probably exaggerates differences between layers. The slab's free faces can set its gap. The melt's height is fixed by an assumed volume for each oxide, which the added thickness mostly repeats.", "note": "This is one small glass. Its step scatters from glass to glass by 0.6 to 1.2 V, depending on the layer, so only the mean of many is a prediction. A state's shares are as the DFT code divides it among the atoms, and another division would give other shares.", "zero_of_the_shifts": "The blank only adds HfO₂ to HfO₂, which should shift nothing, yet its vacuum step lies 0.26 ± 0.05 V from that of the stack with no layer, for an unknown cause. So the zero of these shifts is unsure by about that much, and those from the blank were mostly more negative than the measured ones. This layer's mean shift is negative from the blank and positive from the stack with no layer, so the calculation doesn't show which way it moves a threshold.", "threshold_shift_of_all_cells_V": {"mean": -0.05, "standard_error": 0.076, "cells": 117, "mean_from_the_stack_with_no_layer": 0.253}, "r2SCAN": {"vacuum_step_hafnia_less_silica_eV": -1.259, "slab_gap_eV": 1.23, "highest_filled_state_shares": {"O": 0.95, "Si": 0.0, "Hf": 0.05, "Al": 0.01, "Sn": 0.0}, "lowest_empty_state_shares": {"O": 0.51, "Si": 0.02, "Hf": 0.02, "Al": 0.0, "Sn": 0.45}, "threshold_shift_V": -0.665, "largest_force_left_eV_per_angstrom": 0.111, "dopants": {"Al": {"effective_coordination_number": 4.24, "oxygen_bond_angstrom": 1.805, "share_of_its_oxygens_on_Si": 0.35, "share_of_its_oxygens_on_Hf": 0.65}, "Sn": {"effective_coordination_number": 5.03, "oxygen_bond_angstrom": 2.028, "share_of_its_oxygens_on_Si": 0.56, "share_of_its_oxygens_on_Hf": 0.44}}, "Si_O_Si_bridges": 42, "oxygens_on_one_Si": 12, "O_O_bonds": 0}, "structure_from_the_learned_potentials": {"cell_angstrom": [10.5, 10.5, 29.0], "elements": "O O O O O Si O Si O O O O Si O Si O Si O Si O O O O Si O Si Si Si O Si O O O Si O Si Si O Si Si O O Si O O Si O Si O O O O O O O Si Si O O O O Si O O O O O O Si O O Si O O O O Hf O Hf Hf Hf Hf O O O O O O O Hf O O O O O O Hf O Hf Hf O O O O O O Hf O O O O Hf O Hf O O O Hf O Hf O O O O Hf O O O O O Hf Hf Hf O O Hf Hf O O Hf O Hf Hf Hf O Al Al O Sn Al O O O O Sn O O O Al Al O O O O Al", "tags": "111010001010100110011111111010010001111111010010001100111010000001000010112111222221212221211121221211112122112121212222221122122212111112112112111111111111111111111", "positions_angstrom": [[3.962, 1.937, 10.516], [2.634, 7.524, 10.02], [5.167, 7.307, 10.337], [7.817, 4.798, 8.261], [3.454, 3.68, 12.416], [1.522, 1.25, 6.511], [5.402, 3.393, 8.004], [4.64, 0.647, 6.642], [5.112, 10.156, 10.747], [2.52, 8.545, 5.691], [3.925, 4.984, 9.95], [1.077, 5.396, 6.991], [4.283, 0.564, 9.714], [9.558, 6.74, 8.223], [8.636, 4.002, 7.105], [9.431, 1.044, 9.564], [3.788, 6.509, 10.604], [3.071, 0.876, 6.397], [10.462, 2.067, 8.864], [1.974, 1.578, 12.289], [2.311, 0.441, 16.488], [7.567, 6.531, 10.15], [9.178, 6.578, 15.841], [10.023, 3.936, 10.973], [7.248, 1.037, 10.997], [1.164, 7.884, 14.892], [5.562, 0.707, 14.154], [1.106, 8.886, 6.408], [8.12, 5.714, 13.385], [4.436, 5.568, 6.009], [0.708, 10.421, 5.948], [0.554, 3.016, 10.076], [4.964, 9.688, 6.008], [10.241, 6.297, 6.803], [1.336, 2.779, 5.905], [6.521, 10.22, 11.526], [4.007, 4.978, 13.155], [4.888, 10.219, 15.218], [6.594, 6.099, 13.733], [8.754, 1.549, 10.987], [3.57, 6.228, 12.181], [9.783, 5.333, 10.244], [2.011, 4.146, 6.537], [2.303, 9.027, 14.768], [1.316, 8.785, 8.035], [4.153, 4.334, 8.489], [7.225, 5.622, 17.908], [5.995, 3.208, 6.48], [0.04, 7.7, 6.025], [4.352, 5.691, 7.63], [1.816, 6.863, 16.025], [7.308, 8.919, 10.982], [7.597, 3.036, 6.374], [9.241, 5.176, 6.136], [2.894, 10.233, 9.545], [3.46, 2.108, 12.108], [6.61, 7.462, 11.035], [9.753, 3.099, 7.846], [6.347, 7.255, 12.616], [5.626, 4.54, 5.615], [3.855, 8.33, 7.93], [4.02, 8.399, 6.3], [4.667, 7.1, 5.564], [5.421, 1.825, 5.876], [1.115, 1.322, 8.056], [4.494, 1.423, 13.15], [2.792, 3.655, 7.891], [5.012, 0.698, 8.226], [2.661, 8.774, 8.952], [3.067, 4.83, 5.495], [5.626, 4.882, 13.313], [8.626, 5.834, 9.191], [0.849, 4.403, 15.102], [5.934, 2.805, 19.59], [2.24, 1.854, 23.503], [5.728, 8.13, 19.1], [2.454, 6.772, 18.069], [9.264, 5.443, 19.81], [7.489, 8.251, 23.076], [2.238, 5.665, 21.981], [0.489, 8.252, 23.079], [0.489, 3.001, 23.078], [7.49, 6.778, 21.688], [8.941, 3.638, 15.228], [0.488, 9.503, 21.494], [6.434, 10.255, 13.127], [0.49, 1.53, 21.689], [5.74, 7.106, 23.502], [0.49, 4.253, 21.496], [4.057, 4.211, 19.303], [9.237, 9.545, 23.45], [5.752, 5.253, 19.974], [5.679, 0.109, 19.969], [9.045, 8.094, 19.485], [9.238, 1.854, 23.502], [10.033, 4.705, 17.537], [3.99, 8.251, 23.08], [7.488, 1.528, 21.688], [5.857, 6.966, 17.285], [5.738, 5.665, 21.98], [7.679, 2.843, 17.548], [2.302, 0.229, 19.756], [3.818, 8.31, 17.251], [4.305, 0.266, 17.967], [2.239, 7.104, 23.505], [9.181, 0.088, 19.903], [5.738, 0.416, 21.978], [9.239, 7.104, 23.504], [0.487, 7.388, 18.158], [2.358, 8.222, 19.531], [3.987, 4.251, 21.497], [0.369, 9.043, 19.405], [7.488, 9.502, 21.492], [0.412, 0.287, 15.853], [3.987, 9.501, 21.495], [7.64, 8.175, 17.353], [2.236, 9.546, 23.453], [2.238, 0.416, 21.979], [0.489, 6.779, 21.689], [9.239, 0.416, 21.977], [5.739, 1.855, 23.503], [5.738, 4.297, 23.455], [6.51, 1.777, 14.9], [9.32, 2.886, 19.584], [7.489, 3.0, 23.079], [3.989, 1.529, 21.69], [10.411, 8.894, 15.365], [3.988, 6.778, 21.692], [7.487, 4.252, 21.495], [2.236, 4.296, 23.455], [7.462, 4.1, 19.322], [9.239, 5.665, 21.98], [7.406, 9.297, 19.326], [2.213, 2.985, 19.607], [7.219, 0.432, 18.14], [2.555, 1.539, 18.215], [4.058, 9.332, 19.337], [9.238, 4.294, 23.452], [0.085, 10.293, 17.874], [9.09, 1.352, 18.285], [5.739, 9.546, 23.452], [0.522, 4.087, 19.244], [9.121, 6.55, 17.927], [3.989, 3.0, 23.08], [4.356, 5.817, 17.946], [7.829, 2.389, 15.804], [3.48, 9.646, 16.002], [2.169, 4.729, 17.477], [8.205, 8.378, 15.219], [0.487, 2.123, 12.975], [0.536, 1.864, 14.695], [6.274, 6.685, 15.253], [2.238, 5.531, 19.826], [8.593, 3.171, 10.885], [9.808, 5.361, 14.249], [9.664, 1.21, 12.256], [4.202, 2.668, 17.946], [0.557, 2.354, 17.54], [2.241, 5.153, 15.764], [10.417, 3.438, 16.237], [9.035, 1.079, 16.195], [0.549, 6.916, 13.749], [3.502, 5.151, 14.651], [0.03, 3.928, 12.535], [5.655, 1.38, 18.553]]}, "structure_after_r2SCAN": {"cell_angstrom": [10.5, 10.5, 29.0], "elements": "O O O O O Si O Si O O O O Si O Si O Si O Si O O O O Si O Si Si Si O Si O O O Si O Si Si O Si Si O O Si O O Si O Si O O O O O O O Si Si O O O O Si O O O O O O Si O O Si O O O O Hf O Hf Hf Hf Hf O O O O O O O Hf O O O O O O Hf O Hf Hf O O O O O O Hf O O O O Hf O Hf O O O Hf O Hf O O O O Hf O O O O O Hf Hf Hf O O Hf Hf O O Hf O Hf Hf Hf O Al Al O Sn Al O O O O Sn O O O Al Al O O O O Al", "tags": "111010001010100110011111111010010001111111010010001100111010000001000010112111222221212221211121221211112122112121212222221122122212111112112112111111111111111111111", "positions_angstrom": [[3.972, 1.929, 10.486], [2.619, 7.525, 10.036], [5.147, 7.317, 10.203], [7.817, 4.798, 8.261], [3.572, 3.625, 12.41], [1.522, 1.25, 6.511], [5.402, 3.393, 8.004], [4.64, 0.647, 6.642], [5.097, 10.147, 10.741], [2.52, 8.545, 5.691], [3.913, 4.975, 9.953], [1.077, 5.396, 6.991], [4.277, 0.552, 9.689], [9.558, 6.74, 8.223], [8.636, 4.002, 7.105], [9.426, 1.049, 9.569], [3.79, 6.508, 10.556], [3.071, 0.876, 6.397], [10.462, 2.067, 8.864], [2.007, 1.564, 12.288], [2.318, 0.287, 16.279], [7.564, 6.508, 10.145], [9.367, 6.11, 15.807], [10.032, 3.911, 10.915], [7.227, 1.065, 11.022], [1.051, 7.53, 14.788], [5.532, 0.503, 14.072], [1.106, 8.886, 6.408], [8.29, 6.039, 13.431], [4.436, 5.568, 6.009], [0.708, 10.421, 5.948], [0.579, 3.008, 10.063], [4.964, 9.688, 6.008], [10.241, 6.297, 6.803], [1.336, 2.779, 5.905], [6.528, 10.205, 11.459], [4.148, 4.942, 13.07], [4.788, 9.93, 15.002], [6.669, 6.163, 13.492], [8.746, 1.535, 10.982], [3.681, 6.218, 12.159], [9.777, 5.33, 10.259], [2.011, 4.146, 6.537], [1.97, 8.86, 14.906], [1.316, 8.785, 8.035], [4.153, 4.334, 8.489], [7.25, 5.355, 17.745], [5.995, 3.208, 6.48], [0.04, 7.7, 6.025], [4.352, 5.691, 7.63], [1.768, 6.522, 15.865], [7.313, 8.959, 10.794], [7.597, 3.036, 6.374], [9.241, 5.176, 6.136], [2.886, 10.232, 9.551], [3.501, 2.055, 12.07], [6.588, 7.525, 10.859], [9.753, 3.099, 7.846], [6.351, 7.319, 12.45], [5.626, 4.54, 5.615], [3.855, 8.33, 7.93], [4.02, 8.399, 6.3], [4.667, 7.1, 5.564], [5.421, 1.825, 5.876], [1.115, 1.322, 8.056], [4.524, 1.294, 13.069], [2.792, 3.655, 7.891], [5.012, 0.698, 8.226], [2.661, 8.774, 8.952], [3.067, 4.83, 5.495], [5.8, 4.868, 13.167], [8.626, 5.834, 9.191], [0.973, 4.092, 14.929], [5.965, 2.386, 19.417], [2.224, 1.442, 23.344], [5.776, 7.777, 18.944], [2.399, 6.361, 17.932], [9.261, 5.013, 19.666], [7.474, 7.839, 22.916], [2.222, 5.253, 21.821], [0.473, 7.84, 22.919], [0.474, 2.589, 22.919], [7.474, 6.366, 21.528], [9.012, 3.362, 15.036], [0.473, 9.091, 21.334], [6.497, 10.107, 13.07], [0.474, 1.118, 21.529], [5.725, 6.694, 23.343], [0.474, 3.841, 21.336], [4.029, 3.823, 19.151], [9.221, 9.133, 23.29], [5.745, 4.857, 19.786], [5.621, -0.282, 19.782], [9.034, 7.703, 19.347], [9.222, 1.442, 23.342], [10.184, 4.334, 17.427], [3.974, 7.839, 22.92], [7.472, 1.116, 21.528], [5.799, 6.663, 17.282], [5.723, 5.253, 21.821], [7.783, 2.564, 17.372], [2.266, -0.212, 19.554], [3.789, 7.93, 17.111], [4.257, -0.197, 17.733], [2.223, 6.692, 23.345], [9.211, -0.308, 19.692], [5.722, 0.004, 21.818], [9.223, 6.692, 23.344], [0.48, 7.096, 17.964], [2.35, 7.788, 19.412], [3.971, 3.839, 21.338], [0.376, 8.698, 19.244], [7.473, 9.09, 21.333], [0.452, -0.086, 15.653], [3.971, 9.089, 21.335], [7.707, 7.933, 17.137], [2.221, 9.134, 23.293], [2.223, 0.004, 21.819], [0.474, 6.367, 21.53], [9.223, 0.004, 21.818], [5.723, 1.443, 23.343], [5.723, 3.885, 23.295], [6.446, 1.556, 14.882], [9.281, 2.453, 19.465], [7.473, 2.588, 22.919], [3.974, 1.117, 21.53], [10.089, 8.559, 14.982], [3.973, 6.366, 21.532], [7.471, 3.84, 21.336], [2.22, 3.884, 23.296], [7.414, 3.704, 19.18], [9.224, 5.253, 21.82], [7.445, 8.99, 19.222], [2.219, 2.587, 19.484], [7.207, 0.106, 17.996], [2.512, 1.181, 18.087], [4.007, 8.924, 19.217], [9.223, 3.882, 23.292], [0.099, 9.888, 17.615], [9.086, 0.995, 18.083], [5.724, 9.134, 23.292], [0.471, 3.592, 19.179], [9.203, 6.095, 17.936], [3.973, 2.588, 22.92], [4.373, 5.499, 17.855], [7.879, 2.103, 15.648], [3.523, 9.464, 16.069], [2.357, 4.331, 17.239], [8.323, 7.67, 15.283], [0.504, 2.008, 12.971], [0.553, 1.654, 14.692], [6.457, 6.83, 15.029], [2.204, 5.113, 19.631], [8.598, 3.161, 10.888], [9.895, 5.011, 14.089], [9.653, 1.167, 12.248], [4.209, 2.223, 17.844], [0.55, 1.982, 17.451], [2.366, 4.844, 15.579], [10.554, 3.055, 16.052], [9.035, 0.745, 15.983], [0.586, 6.592, 13.578], [3.725, 5.094, 14.599], [0.036, 3.828, 12.487], [5.601, 0.974, 18.397]]}, "run_times": ["melt and quench of 2 cells with the learned potential PET-MAD, 64 runs (165 atoms): 2,051 to 6,573 s each on 4 vCPUs (AMD EPYC, Intel Xeon).", "r²SCAN relaxation, 127 runs (165 atoms): 98 to 1,062 s each on 16 vCPUs (AMD EPYC, Intel Xeon).", "HSE06 single point, 3 runs (165 atoms): 389 to 684 s each on 16 vCPUs (AMD EPYC)."]}